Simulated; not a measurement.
{"formula": "NiMn2Se5", "space_group": "Cmcm", "property": "altermagnetism and spin splitting", "method": {"name": "r²SCAN+rVV10", "program": "dft", "known_error": "Its classing of a given order agreed with a second analysis for all 137 antiferromagnets in our tests, so it is as sure as the calculated order and structure."}, "notes": ["In the calculated order, spins are opposed in all of the Mn–Ni pairs at 2.93 Å and in none of the Mn–Mn pairs at 3.52 Å. The real crystal's pattern can be another.", "The remaining notes are on the crystal's structure and ground state.", "Without a U, r²SCAN+rVV10 can turn an insulating sulfide or selenide with moments into a metal, as r²SCAN did GaV₄S₈ in our tests, though most such metals had no gap in HSE06 either.", "r²SCAN+rVV10 can give a metal moments that are too large, or that the real one lacks, and can choose the wrong order."], "caution": "The crystal's structure or ground state is in some doubt; see the notes after the results.", "values": {"is_altermagnet": false, "largest_spin_moment_within_a_sphere_μB": 3.26, "best_other_order_less_best_altermagnet_meV_per_magnetic_atom": -83}, "structure": {"cell": {"a": 3.517, "b": 12.246, "c": 15.463}, "sites": [["Ni", "4c", 0, 0.195, 0.25], ["Mn", "8f", 0, 0.2822, 0.5996], ["Se", "4c", 0, 0.8174, 0.25], ["Se", "8f", 0, 0.083, 0.1341], ["Se", "8f", 0, 0.3486, 0.0526]], "relaxed_in": "r²SCAN+rVV10", "starting_structure": "a calculated one from the Open Quantum Materials Database"}, "ground_state": {"method": "r²SCAN+rVV10", "program": "dft", "energy_above_hull_meV_per_atom": 85, "magnetic_order": "antiferromagnetic", "kind_of_order_is_decided_in_this_method": false}, "notes_on_the_results": {"notes": ["It isn't an altermagnet, since a translation takes one spin's atoms to the other's, which makes the two spins' bands the same at every k-point. Of the orders that were searched, the best altermagnet lies 83 meV per Ni or Mn atom higher. That compares the best order of each sort on the structure and k-points of the search's rougher runs, and so leaves out what each gains by relaxing.", "The remaining notes are on the crystal's structure and ground state.", "The magnetic order is undecided, since the lowest states are too close to rank with confidence."]}}